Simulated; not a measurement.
{"material": "amorphous Al₇₅P₁₈Ge₇ oxide", "family": "silicate glasses and oxynitrides", "design": {"base": "Al", "second": "P", "second_percent": 18, "third": "Ge", "third_percent": 7, "fourth": null, "fourth_percent": 0, "nitrogen": 0}, "nominal_atomic_percent": {"Al": 27.62, "Ge": 2.58, "O": 63.17, "P": 6.63}, "method": "One cell of this glass, which learned potentials quenched from the melt and DFT then relaxed. One cell's values scatter about the glass's. Springs kept the hot anions from pairing. So fast a quench leaves more disorder than a real glass has, and the composition may really crystallise or unmix. VASP then calculated the cells in r²SCAN+rVV10 at one k-point, without spin. A cell counts as relaxed if no force is over 0.15 eV/Å. A learned potential proposes how the ions follow a strain or a field, and directions in which it slides are pinned. That can leave one cell's modulus a fifth too high. The moduli are Voigt's averages, an upper bound. Neighbours are counted within 1.32 times the cation's usual distance to its three nearest anions, and their means are over the cations. The mean bond length averages each kind of bond's median. The formation energy is from the elements' crystals and molecules, whose runs had their own cutoff and k-meshes, with no correction. The electrons' responses are plain r²SCAN's. The spectrum is of independent electrons on a finer mesh, with the empty bands raised by HSE06's shift. Tauc's line is fitted where α is 30,000 to 200,000 per cm, and no gap is given where it ends well below the cells' lowest transitions. The index is at 633 nm, from ε∞ in a finite field, with that spectrum's dispersion.", "check_against_measurements": {"summary": "Against measurements on dense films and bulk glasses of oxides and oxynitrides, this method's mean error, and its root-mean-square error in a change, were: density 1% low and 5% (45 cases); Young's modulus 18% low and 21% (29 cases); index 1% high and 3% (34 cases); dielectric constant κ 3% low and 37% (76 cases); Tauc gap 13% low and 23% (31 cases, and 1 with no value). Over amorphous materials of all sorts, they were 1% high and 2% for 50 bond lengths, and 1% high and 13% for 53 coordination numbers. No formation energy or thermal conductivity was compared.", "properties": {"density": {"bar": "met", "least_change_taken_as_resolved": "12%"}, "Young's modulus": {"bar": "missed, with an error in a change of 21% (23% among films), against a bar of 11% and 64% for predicting no change", "least_change_taken_as_resolved": "26%"}, "refractive index": {"bar": "missed, with an error in a change of 4.1% among films, against a bar of 3.5% and 19% for predicting no change", "least_change_taken_as_resolved": "7%"}, "dielectric constant κ": {"bar": "missed, with an error in a change of 37% (45% among films), against a bar of 15% and 90% for predicting no change", "least_change_taken_as_resolved": "57%"}, "Tauc gap": {"bar": "missed, with an error in a change of 23%, against a bar of 9% and 39% for predicting no change", "least_change_taken_as_resolved": "26%"}, "mean bond length": {"bar": "missed, with an error in a change of 2.7% among films, against a bar of 2% and 22% for predicting no change", "least_change_taken_as_resolved": "4%"}, "mean coordination number": {"bar": "missed, with an error in a change of 13% (15% among films), against a bar of 10% and 69% for predicting no change", "least_change_taken_as_resolved": "17%"}}}, "atoms_in_the_cell": {"Al": 27, "Ge": 2, "O": 62, "P": 7}, "density_g_per_cm3": 3.073, "youngs_modulus_gpa": 115.504, "mean_coordination": 4.472, "mean_bond_length_angstrom": 1.764, "formation_energy_ev_per_atom": -2.954, "bulk_modulus_gpa": 73.756, "shear_modulus_gpa": 46.612, "failures": [], "structure_from_the_learned_potential": {"cubic_cell_side_angstrom": 10.376, "positions_angstrom": {"Al": [[0.127, 6.678, 5.74], [5.627, 2.06, 8.268], [3.946, 1.343, 4.705], [10.05, 5.28, 0.62], [6.317, 1.871, 3.488], [1.247, 3.637, 8.817], [3.732, 7.789, 2.249], [7.567, 1.013, 6.184], [0.132, 1.663, 0.72], [4.437, 4.431, 4.238], [8.608, 7.789, 1.189], [2.645, 1.395, 9.919], [1.215, 9.035, 0.499], [9.271, 6.081, 8.543], [7.5, 4.886, 1.81], [3.067, 0.816, 7.332], [4.767, 0.63, 1.776], [4.997, 7.671, 7.455], [2.585, 3.196, 1.601], [8.762, 0.14, 3.117], [9.09, 3.848, 6.893], [10.291, 1.434, 7.898], [1.881, 3.592, 6.058], [8.304, 3.339, 9.575], [7.447, 1.143, 0.457], [8.619, 7.334, 3.823], [1.209, 8.202, 3.066]], "Ge": [[1.562, 5.28, 3.415], [4.124, 4.752, 7.395]], "O": [[1.054, 8.3, 9.302], [6.497, 7.712, 6.535], [3.009, 2.079, 6.096], [1.255, 0.375, 0.229], [9.71, 5.599, 6.851], [3.895, 10.162, 5.662], [6.943, 7.925, 0.48], [5.313, 3.709, 7.983], [6.943, 2.267, 9.564], [3.519, 1.667, 1.128], [5.911, 5.08, 5.103], [7.895, 3.593, 5.612], [0.909, 7.783, 6.897], [5.977, 1.356, 6.726], [4.993, 2.772, 4.237], [8.684, 4.053, 0.79], [2.391, 6.755, 2.965], [1.635, 2.915, 0.066], [6.337, 1.571, 1.718], [7.842, 9.781, 6.821], [3.663, 4.421, 0.804], [6.993, 10.141, 9.915], [4.391, 8.4, 3.773], [8.268, 6.395, 2.263], [8.251, 8.846, 2.875], [8.224, 5.778, 4.599], [5.329, 8.607, 8.94], [8.939, 0.942, 1.451], [2.502, 4.219, 7.803], [8.784, 1.902, 7.087], [4.444, 6.232, 8.154], [0.064, 0.349, 3.677], [2.071, 8.824, 4.562], [2.476, 1.064, 3.687], [4.375, 6.835, 0.918], [5.028, 0.546, 3.476], [8.494, 7.664, 8.041], [3.824, 7.785, 6.12], [0.04, 7.195, 3.974], [10.364, 8.396, 1.579], [6.114, 4.979, 0.744], [0.759, 2.556, 4.78], [0.895, 2.245, 2.277], [8.81, 7.936, 5.568], [0.291, 4.984, 9.388], [4.997, 9.471, 0.907], [0.055, 10.026, 7.705], [0.382, 3.225, 7.228], [7.708, 1.042, 4.29], [2.433, 8.874, 1.765], [9.212, 6.666, 10.292], [0.644, 4.944, 1.993], [3.496, 4.653, 5.698], [4.103, 1.202, 8.798], [8.261, 4.521, 8.368], [9.667, 2.12, 9.553], [2.501, 9.55, 7.749], [4.888, 5.423, 2.813], [1.702, 1.591, 8.357], [7.22, 3.864, 3.275], [1.092, 5.16, 5.102], [2.78, 3.962, 3.265]], "P": [[7.282, 4.623, 4.696], [6.051, 8.97, 10.217], [1.11, 8.919, 7.883], [1.048, 1.551, 3.695], [4.735, 5.385, 1.275], [3.537, 8.777, 5.009], [7.898, 8.275, 6.782]]}}, "structure_relaxed_by_dft": {"cubic_cell_side_angstrom": 10.401, "positions_angstrom": {"Al": [[0.124, 6.708, 5.763], [5.644, 2.064, 8.301], [3.917, 1.336, 4.698], [10.075, 5.294, 0.617], [6.304, 1.841, 3.502], [1.254, 3.647, 8.833], [3.737, 7.801, 2.263], [7.592, 1.009, 6.203], [0.121, 1.659, 0.723], [4.437, 4.416, 4.25], [8.642, 7.803, 1.195], [2.648, 1.411, 9.946], [1.224, 9.06, 0.504], [9.285, 6.091, 8.561], [7.535, 4.897, 1.823], [3.067, 0.833, 7.354], [4.762, 0.621, 1.77], [5.035, 7.683, 7.468], [2.586, 3.219, 1.596], [8.771, 0.147, 3.128], [9.123, 3.863, 6.902], [10.314, 1.439, 7.92], [1.877, 3.604, 6.072], [8.327, 3.347, 9.596], [7.457, 1.147, 0.463], [8.647, 7.356, 3.835], [1.219, 8.209, 3.076]], "Ge": [[1.558, 5.292, 3.427], [4.134, 4.76, 7.402]], "O": [[1.069, 8.346, 9.318], [6.537, 7.732, 6.551], [2.99, 2.074, 6.1], [1.256, 0.378, 0.234], [9.732, 5.621, 6.868], [3.899, 10.189, 5.658], [6.977, 7.97, 0.503], [5.314, 3.707, 8.001], [6.956, 2.282, 9.6], [3.52, 1.676, 1.134], [5.907, 5.025, 5.148], [7.958, 3.625, 5.6], [0.915, 7.816, 6.913], [6.012, 1.356, 6.766], [4.982, 2.754, 4.236], [8.708, 4.066, 0.787], [2.397, 6.766, 2.973], [1.649, 2.928, 0.06], [6.343, 1.554, 1.729], [7.88, 9.797, 6.819], [3.695, 4.425, 0.819], [7.008, 10.174, 9.931], [4.403, 8.408, 3.786], [8.325, 6.401, 2.266], [8.286, 8.866, 2.893], [8.161, 5.844, 4.619], [5.375, 8.597, 8.968], [8.951, 0.939, 1.455], [2.509, 4.23, 7.821], [8.816, 1.905, 7.091], [4.471, 6.243, 8.156], [0.035, 0.393, 3.704], [2.086, 8.833, 4.572], [2.449, 1.068, 3.692], [4.395, 6.842, 0.949], [5.009, 0.531, 3.474], [8.529, 7.685, 8.057], [3.853, 7.822, 6.143], [0.047, 7.201, 3.984], [10.398, 8.412, 1.585], [6.139, 5.001, 0.771], [0.761, 2.6, 4.77], [0.884, 2.256, 2.271], [8.864, 7.946, 5.592], [0.279, 4.982, 9.407], [5.013, 9.499, 0.886], [0.058, 10.057, 7.724], [0.386, 3.237, 7.242], [7.704, 1.036, 4.304], [2.441, 8.888, 1.772], [9.237, 6.683, 10.31], [0.668, 4.953, 1.976], [3.49, 4.644, 5.704], [4.108, 1.215, 8.823], [8.286, 4.522, 8.382], [9.69, 2.122, 9.579], [2.501, 9.588, 7.742], [4.898, 5.417, 2.84], [1.699, 1.603, 8.382], [7.231, 3.889, 3.287], [1.088, 5.186, 5.122], [2.781, 3.968, 3.266]], "P": [[7.287, 4.639, 4.708], [6.08, 8.994, 10.241], [1.117, 8.952, 7.896], [1.031, 1.58, 3.696], [4.756, 5.393, 1.302], [3.553, 8.797, 5.022], [7.938, 8.294, 6.793]]}}, "run_times": ["melt and quench on the learned potential PET-MAD-S 1.6 (with VASP's single points, to correct its pressure), 6 runs (98 to 101 atoms): 3,210 to 5,504 s each on 4 vCPUs (AMD EPYC, Intel Xeon).", "r²SCAN+rVV10 relaxation in VASP, 6 runs (98 to 101 atoms): 318 to 493 s each on 16 vCPUs (AMD EPYC, Intel Xeon).", "r²SCAN response to a field in VASP, 4 runs (98 to 100 atoms): 621 to 1,128 s each on 16 vCPUs (AMD EPYC, Intel Xeon).", "r²SCAN+rVV10 force constants in VASP, 4 runs (98 to 100 atoms): 742 to 1,140 s each on 16 vCPUs (AMD EPYC).", "r²SCAN+rVV10 elastic constants in VASP, 6 runs (98 to 101 atoms): 1,261 to 1,496 s each on 16 vCPUs (AMD EPYC).", "HSE06 levels in VASP, 4 runs (98 to 100 atoms): 121 to 165 s each on 16 vCPUs (AMD EPYC).", "r²SCAN optical spectrum in VASP, 4 runs (98 to 100 atoms): 412 to 562 s each on 16 vCPUs (AMD EPYC, Intel Xeon)."]}